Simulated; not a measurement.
{"material": "amorphous LaYO₃ on 4H-SiC", "family": "amorphous insulators on GaN and silicon carbide", "design": {"channel": "4H-SiC", "host": "Y", "guest": "La", "share": 0.5, "nitrogen": 0}, "what": "one cell of amorphous LaYO₃", "formula": "La19Y19O57", "method": "Quenched from the melt with the learned potential PET-MAD, which also gave the vibrations, and relaxed with its cell in r²SCAN (our DFT code). The gap with vibrations is from one snapshot, so its difference from the gap at rest is noisy. A gap is at Γ. It passes over one filled level for every 20 anions, and up to as many empty ones that are spread over fewer than ten atoms. The optical permittivity is from r²SCAN in VASP.", "check_against_measurements": {"summary": "Barriers for holes were compared with 18 photoemission values from three groups, mostly of simple oxides on GaN. A change of insulator within one group's values was 0.63 eV off, against 1.03 eV for predicting no change, but among the metal oxides alone it was hardly better than predicting no change. Barriers for electrons failed the same check (1.6 eV off, no better than no change), and oxynitrides, the interface's own dipole and the other properties are unchecked.", "properties": {"barrier for holes": {"bar": "missed, with an error in a change of 0.63 eV, where 0.5 was allowed and predicting no change gives 1.03", "least_change_taken_as_resolved": "0.65 eV"}}, "failed": {"barrier for electrons": "an error in a change of 1.63 eV, against a bar of 0.50 and 1.60 for predicting no change"}}, "known_limit": "Against 12 measured cases on GaN and SiC, ten of this method's conduction edges were within about 0.8 eV, as often high as low. MgO's was about 3 eV too low, and that of an oxide of Al and Ti 1.5 eV too high. So a change in the barrier for electrons between insulators was no better than predicting none.", "caveats": ["By our own rule, a cell is partly crystallised if its cations' strongest Bragg peak is over half a perfect crystal's. Glassy ones have 0.15 to 0.4 of it, and some lie between.", "The hybrid's gaps of these glasses can miss those of real films by about 2 eV either way. Silica's is 9.9 eV against a measured 8.9 (Afanas'ev and Stesmans, 2000), and MgO's barriers on GaN are 2.3 eV for holes and 0.1 for electrons, against a measured 1.2 and 2.8 (Supardan and colleagues, 2019)."], "quench_ps": 13.8, "partly_crystallised": false, "density_g_cm3": 5.398, "optical_permittivity_zz": 3.916, "gap_ev": {"r2scan": 3.719, "hse06": 4.714, "dielectric_dependent_pbe0": 5.492, "dielectric_dependent_pbe0_with_vibrations": 5.216}, "cations": {"La": {"anions_around": 6.053, "median_bond_angstrom": 2.45}, "Y": {"anions_around": 5.842, "median_bond_angstrom": 2.26}}, "largest_force_left_ev_angstrom": 0.018, "structure_from_learned_potential": {"lattice_angstrom": [[11.693, 0.0, 0.0], [0.0, 11.693, 0.0], [0.0, 0.0, 11.693]], "sites_fractional": [["O", 0.6069, 0.1518, 0.2574], ["La", 0.2279, 0.2267, 0.0388], ["Y", 0.474, 0.2955, 0.2506], ["O", 0.1422, 0.044, 0.0057], ["Y", 0.2707, 0.0574, 0.3202], ["Y", 0.019, 0.7301, 0.005], ["O", 0.3167, 0.4898, 0.4459], ["O", 0.7695, 0.4341, 0.5648], ["La", 0.5005, 0.7901, 0.398], ["O", 0.4839, 0.901, 0.5745], ["La", 0.1882, 0.6196, 0.5332], ["Y", 0.2363, 0.7403, 0.2506], ["Y", 0.8109, 0.0509, 0.6657], ["O", 0.5762, 0.2929, 0.5416], ["O", 0.8968, 0.861, 0.0507], ["La", 0.7313, 0.2933, 0.4211], ["O", 0.9087, 0.8868, 0.288], ["La", 0.2862, 0.2995, 0.7138], ["Y", 0.2836, 0.9239, 0.0413], ["O", 0.1613, 0.9111, 0.2367], ["O", 0.8526, 0.0979, 0.9993], ["O", 0.1807, 0.0003, 0.4803], ["O", 0.8115, 0.6316, 0.3087], ["O", 0.4375, 0.984, 0.367], ["La", 0.2526, 0.6489, 0.8301], ["O", 0.9111, 0.9208, 0.7759], ["Y", 0.7706, 0.7893, 0.1881], ["Y", 0.0536, 0.1431, 0.5161], ["La", 0.6736, 0.3399, 0.7243], ["O", 0.3558, 0.0774, 0.1438], ["O", 0.659, 0.8861, 0.319], ["Y", 0.9547, 0.7559, 0.6926], ["O", 0.1577, 0.2961, 0.5528], ["La", 0.9459, 0.2459, 0.8815], ["La", 0.775, 0.619, 0.5038], ["O", 0.9876, 0.6558, 0.8401], ["La", 0.9838, 0.4119, 0.6188], ["O", 0.3954, 0.2231, 0.8992], ["O", 0.6594, 0.4483, 0.8983], ["La", 0.4729, 0.4192, 0.9383], ["O", 0.3043, 0.7627, 0.4276], ["O", 0.8779, 0.4079, 0.788], ["O", 0.5775, 0.6578, 0.5316], ["O", 0.983, 0.1417, 0.6949], ["Y", 0.7884, 0.0065, 0.3746], ["Y", 0.5157, 0.7542, 0.0239], ["O", 0.9218, 0.9841, 0.5096], ["O", 0.3918, 0.821, 0.1676], ["O", 0.4141, 0.1515, 0.6576], ["O", 0.3734, 0.2141, 0.3928], ["O", 0.5772, 0.3482, 0.1012], ["Y", 0.051, 0.8718, 0.4175], ["O", 0.1456, 0.2339, 0.8476], ["Y", 0.9775, 0.2841, 0.2613], ["La", 0.7955, 0.5875, 0.8796], ["O", 0.6316, 0.9683, 0.7602], ["O", 0.8068, 0.3595, 0.2242], ["O", 0.1219, 0.1777, 0.3222], ["O", 0.1226, 0.6496, 0.1333], ["O", 0.6078, 0.6859, 0.1714], ["O", 0.3421, 0.7191, 0.6798], ["O", 0.9245, 0.2688, 0.4611], ["O", 0.8659, 0.617, 0.0774], ["La", 0.5689, 0.7777, 0.7085], ["Y", 0.9883, 0.5849, 0.249], ["O", 0.4343, 0.907, 0.9356], ["La", 0.7545, 0.9344, 0.9181], ["La", 0.6838, 0.511, 0.1827], ["La", 0.9873, 0.0185, 0.1374], ["O", 0.8552, 0.1286, 0.2504], ["La", 0.4888, 0.4709, 0.528], ["O", 0.0245, 0.2537, 0.0809], ["O", 0.9696, 0.6003, 0.5684], ["O", 0.4087, 0.6113, 0.9506], ["Y", 0.2937, 0.8861, 0.5935], ["O", 0.7709, 0.7116, 0.6831], ["O", 0.6492, 0.9156, 0.0847], ["Y", 0.5224, 0.9911, 0.2001], ["O", 0.7014, 0.099, 0.5136], ["O", 0.3075, 0.3421, 0.1873], ["O", 0.4628, 0.4193, 0.7324], ["Y", 0.227, 0.3438, 0.3714], ["O", 0.1832, 0.5016, 0.7043], ["O", 0.1122, 0.8046, 0.6021], ["La", 0.7311, 0.2107, 0.1103], ["O", 0.76, 0.1838, 0.7881], ["O", 0.2792, 0.9847, 0.7533], ["La", 0.1019, 0.0085, 0.8126], ["O", 0.6581, 0.7401, 0.8988], ["O", 0.0669, 0.4362, 0.3212], ["Y", 0.4489, 0.0546, 0.8104], ["O", 0.0858, 0.6952, 0.364], ["O", 0.581, 0.4297, 0.3409], ["Y", 0.5037, 0.11, 0.5065], ["O", 0.1694, 0.8157, 0.9277]]}, "structure_after_r2scan": {"lattice_angstrom": [[11.562, 0.432, -0.17], [0.432, 11.77, -0.212], [-0.17, -0.212, 11.867]], "sites_fractional": [["O", 0.5933, 0.1516, 0.2092], ["La", 0.2086, 0.2425, 0.0403], ["Y", 0.4517, 0.2843, 0.2537], ["O", 0.1347, 0.0558, 0.9765], ["Y", 0.2703, 0.0632, 0.3227], ["Y", 0.0324, 0.713, 0.9933], ["O", 0.3101, 0.4855, 0.4592], ["O", 0.712, 0.4476, 0.5755], ["La", 0.5118, 0.8087, 0.3819], ["O", 0.4906, 0.9093, 0.5558], ["La", 0.1844, 0.6262, 0.5262], ["Y", 0.2502, 0.7368, 0.2454], ["Y", 0.8317, 0.0437, 0.644], ["O", 0.5505, 0.2787, 0.5772], ["O", 0.909, 0.8572, 0.0316], ["La", 0.7093, 0.2851, 0.4464], ["O", 0.9152, 0.895, 0.2665], ["La", 0.3112, 0.3067, 0.7194], ["Y", 0.2684, 0.9306, 0.0533], ["O", 0.1681, 0.9141, 0.2259], ["O", 0.8288, 0.1041, 0.9968], ["O", 0.1867, 0.9991, 0.4812], ["O", 0.8216, 0.6388, 0.3013], ["O", 0.4511, 1.0, 0.349], ["La", 0.2967, 0.685, 0.8034], ["O", 0.9054, 0.9151, 0.7669], ["Y", 0.7875, 0.7802, 0.1692], ["Y", 0.0603, 0.1575, 0.5271], ["La", 0.6708, 0.3389, 0.7391], ["O", 0.3302, 0.0855, 0.1482], ["O", 0.665, 0.8841, 0.2902], ["Y", 0.9481, 0.7438, 0.692], ["O", 0.1526, 0.3117, 0.5753], ["La", 0.9425, 0.225, 0.8785], ["La", 0.8032, 0.5926, 0.4876], ["O", 0.9608, 0.6347, 0.8354], ["La", 0.0356, 0.4465, 0.7187], ["O", 0.3828, 0.231, 0.9013], ["O", 0.6673, 0.3951, 0.94], ["La", 0.4685, 0.4307, 0.9567], ["O", 0.3054, 0.7725, 0.4216], ["O", 0.8685, 0.4001, 0.8137], ["O", 0.5959, 0.6282, 0.4357], ["O", 0.0057, 0.1164, 0.701], ["Y", 0.7848, 0.0092, 0.3547], ["Y", 0.5321, 0.7574, 0.0094], ["O", 0.9307, 0.993, 0.4888], ["O", 0.4085, 0.8068, 0.1746], ["O", 0.3752, 0.1215, 0.6651], ["O", 0.363, 0.2119, 0.4025], ["O", 0.5432, 0.3836, 0.1339], ["Y", 0.058, 0.8861, 0.3929], ["O", 0.1298, 0.3142, 0.8515], ["Y", 0.9576, 0.2851, 0.2812], ["La", 0.7822, 0.5637, 0.9315], ["O", 0.6005, 0.9665, 0.778], ["O", 0.7787, 0.3741, 0.2569], ["O", 0.1149, 0.1847, 0.3435], ["O", 0.1395, 0.645, 0.1326], ["O", 0.6557, 0.6466, 0.0999], ["O", 0.4041, 0.7022, 0.644], ["O", 0.9058, 0.254, 0.4645], ["O", 0.9006, 0.6212, 0.079], ["La", 0.593, 0.7869, 0.6861], ["Y", 0.002, 0.5864, 0.2415], ["O", 0.4371, 0.9373, 0.9833], ["La", 0.7555, 0.9427, 0.9108], ["La", 0.6401, 0.5246, 0.248], ["La", 0.9752, 0.0272, 0.1231], ["O", 0.8453, 0.1344, 0.2434], ["La", 0.4927, 0.4922, 0.5397], ["O", 0.004, 0.2467, 0.094], ["O", 0.9883, 0.5925, 0.5811], ["O", 0.4169, 0.6266, 0.9489], ["Y", 0.3084, 0.8838, 0.5839], ["O", 0.7767, 0.7508, 0.6079], ["O", 0.6583, 0.891, 0.0669], ["Y", 0.5204, 0.9899, 0.1716], ["O", 0.6923, 0.0862, 0.5033], ["O", 0.2769, 0.3389, 0.2008], ["O", 0.4716, 0.4282, 0.7579], ["Y", 0.2138, 0.3457, 0.3898], ["O", 0.2097, 0.5345, 0.7179], ["O", 0.1288, 0.7991, 0.6439], ["La", 0.7184, 0.2486, 0.1069], ["O", 0.7737, 0.1704, 0.767], ["O", 0.3084, 0.9192, 0.7685], ["La", 0.1098, 0.9621, 0.7959], ["O", 0.66, 0.7233, 0.8656], ["O", 0.0494, 0.4369, 0.3303], ["Y", 0.4324, 0.0452, 0.8277], ["O", 0.0899, 0.7033, 0.3593], ["O", 0.5483, 0.397, 0.3674], ["Y", 0.4917, 0.1073, 0.5202], ["O", 0.1717, 0.8114, 0.9304]]}, "run_times": ["r²SCAN and HSE06 on the channel's crystal in our DFT code (8 atoms): 8 s on 16 vCPUs (Intel Xeon).", "melt, quench and vibrations of the glass with PET-MAD, 6 runs (95 atoms): 1,310 to 1,797 s each on 4 vCPUs (AMD EPYC).", "r²SCAN relaxation of the glass in our DFT code, 6 runs (95 atoms): 314 to 618 s each on 16 vCPUs (AMD EPYC, Intel Xeon).", "levels of the glass in our DFT code, once with HSE06 and twice with dielectric-dependent PBE0, 6 runs (95 atoms): 247 to 301 s each on 16 vCPUs (AMD EPYC).", "melt and quench of the insulator on the channel with PET-MAD, 10 runs (270 atoms): 1,211 to 9,970 s each on 16 vCPUs (AMD EPYC).", "r²SCAN relaxation of the stack in our DFT code, 10 runs (366 atoms): 231 to 517 s each on 16 vCPUs (AMD EPYC, Intel Xeon)."]}